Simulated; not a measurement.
{"series": "Guests put into the same voids of amorphous Ru₅₀Zr₅₀, in which only the guest changes", "guest": "Si", "host": "amorphous Ru₅₀Zr₅₀", "what": "One extra Si atom, put in turn into each cell's roomiest void and the roomiest that lies 4.5 Å or more from that, and the lowest way that was found out of the place in which it comes to rest. That can be the site of a host atom, which it has pushed away. These are single hops, often uphill or with neighbours moving too, and not a path across the film.", "method": "Plane-wave PAW DFT in our DFT code, in neutral cells at the host's own lattice, with a Gaussian smearing of 0.1 eV and no vibrational terms. r²SCAN relaxed the atoms to about 0.025 eV/Å, and ran climbing-image elastic bands to 0.06, at the one k-point (¼, ¼, ¼) and without the program's default test that a top has only one unstable direction. Its energies are single points with a search for lower electronic states, on a shifted 2×2×2 mesh, with a smooth cutoff centred on 510 eV, and are extrapolated to no smearing. PBEsol and RPBE have the same structures, scaled to the host's volume in that functional, with no relaxation or search of their own, so a very low barrier can come out negative. They start from r²SCAN's state, or for a foreign guest from V to Ni afresh, with a moment on it.", "search": "The learned potential PET-MAD-S 1.6 let the guest fall, up to six times, to any lower state that it found within 2 Å or behind a barrier under 0.3 eV. It then pulled it in up to 16 directions until it rested in a well 2 Å or more away, and relaxed up to six of those paths. r²SCAN ran up to four of the lowest. From r²SCAN's start, another learned potential then made bands to up to 32 points around the guest, and r²SCAN ran up to three of the lowest. Where r²SCAN met a lower start, both searches proposed again from there, for up to six rounds in all. r²SCAN's lowest band from the last start that moves the guest 1.8 Å or more is given, with any that ends in a well preferred.", "definitions": "The solution energy is the cell's with the guest, less the host's and that of an atom of the guest's element. Where the host relaxed to a lower state once the guest was taken out, that state is the reference (host_settled_by_eV). The barrier is the path's top over its start, and the top over the element is the sum of those two. Any settling of the glass along the path counts in its top and end. An element's reference is its crystal, relaxed in each functional: diamond-type Si. A rate is (kT/h) exp(−barrier/kT), with that prefactor assumed, for a guest that is already at the start. It ignores the hop back, and so is no rate of diffusion. Neighbours lie within 0.45 Å of the sum of the two covalent radii. Charges and volumes are Bader's, and are null where the program warned of unstable basins at or beside the guest, and for Be, whose charges proved erratic. Moments are Hirshfeld's, and in a host that is otherwise no magnet a small one on the cell alone may be an artefact. atoms_near lists those within 3.6 Å of the guest, by their x, y and z from it in Å. band is at the one k-point, and gives each image's distance of the guest from its start in Å, and its energy in eV. Of the other bands, an unfinished one was usually stopped as too high, so its top is no saddle, and one to no well ends under 0.05 eV below its top. band's_warnings are the program's own codes. estimated_change_at_a_relaxed_volume_eV comes from the pressures and the bulk modulus, and isn't included in any value.", "lab_check": "This missed its check. In 16 scored cases in glasses of metals alone, the main method's mean barrier was on average 48% from the measured activation energy of diffusion (Hahn et al., 1987; Dörner and Mehrer, 1991; Sharma et al., 1994; Faupel et al., 2003; Rigoni et al., 2024), and too low in all, where our mark was 20%. So these single hops' barriers and rates shouldn't be taken for those of long-range diffusion. Changes between guests in one glass were off by a mean of 0.18 eV, or 65% of their measured size, and 8 of the 8 over 0.3 eV had the right sign. Ag's mean barrier in CuZr was 32% over a doubtful measurement that we had set aside beforehand. No solution energy was checked.", "known_errors": "Sites differ, so in nitrides and carbides a case's mean solution energy has a standard error of about 0.24 eV (34% of its typical size), and its mean barrier one of 0.23 eV (18%). In other hosts those are 0.16 eV (26%) and 0.18 eV (16%). A missed path leaves a barrier too high, and a missed site leaves a solution energy too high and usually its barrier too low. A settling of the glass that no run exposed counts as binding, and leaves a solution energy too low. The later rounds of the search lowered the first round's top by over 0.1 eV in 161 of 791 voids. In 5% of hops the motion across the top is chiefly the host's, so the barrier of the guest's own step may differ. In 15 cases, a search twice as hard from another seed moved 90 solution energies by a mean of 0.24 eV (31% of their mean size): 22 down and 14 up by over 0.1 eV, and at worst by 2.0. It moved 88 barriers by a mean of 0.29 eV (22% of their mean size): 22 down and 24 up by over 0.1 eV, and at worst by 2.5. It moved those 15 cases' mean barriers by a mean of 0.16 eV (12% of their mean size). Going from the one k-point to the mesh moved 1309 barriers of voids and vacancies by a mean of 0.05 eV (5% of their mean size), and a 3×3×3 mesh then moved 16 voids' barriers by a mean of 0.02 eV (1% of their mean size). VASP's r²SCAN, on the same structures, differed from 23 barriers by a mean of 0.005 eV (0.5% of their mean size). The test of a top's order left 13 voids' barriers unchanged, 12 of them in metallic glasses. Three more, in trial cells of nitrides, gave no comparison, as the repeat found a lower start. No larger cell was tried.", "the_host": {"cells": "3 periodic cells with no surface, chosen from four or five for a low energy and no strong Bragg peak, though so small a cell can be partly ordered or demixed. Learned potentials quenched them from the melt (NEP89, under 1 GPa, at about 7 and 30 K/ps; PET-MAD-S 1.6 at about 50 K/ps). The learned PET-MAD-S 1.6 annealed each briefly and kept whichever of 570 or more local disturbances, swaps of unlike atoms among them, lowered it, and r²SCAN relaxed it to about zero stress. Such a glass can still settle further, and a deposited film can be more porous, less pure or crystalline.", "atoms_in_a_cell": {"Ru": 50, "Zr": 50}, "in_r²SCAN_without_spin": {"density_g_cm3": 8.82, "one_cell's_rough_bulk_modulus_GPa": 170, "states_at_the_Fermi_level_per_eV_and_atom": 0.71}}, "over_the_voids": {"solution_energy_eV": {"count": 6, "mean": {"r²SCAN": -1.25, "PBEsol": -1.38, "RPBE": -1.18}, "r²SCAN's_range": [-1.76, -0.55], "r²SCAN's_standard_error": 0.18, "methods'_agreement_beyond_0.05_eV": {"on_each_member's_sign": {"agree": 6, "disagree": 0}, "on_each_pair's_order": {"agree": 14, "disagree": 1}}}, "barrier_eV": {"count": 6, "mean": {"r²SCAN": 1.16, "PBEsol": 1.04, "RPBE": 1.04}, "r²SCAN's_range": [0.56, 1.94], "r²SCAN's_standard_error": 0.22, "methods'_agreement_beyond_0.05_eV": {"on_each_member's_sign": {"agree": 6, "disagree": 0}, "on_each_pair's_order": {"agree": 14, "disagree": 0, "too_close_to_tell": 1}}}, "top_over_the_element_eV": {"count": 6, "mean": {"r²SCAN": -0.08, "PBEsol": -0.34, "RPBE": -0.13}, "r²SCAN's_range": [-0.56, 0.58], "r²SCAN's_standard_error": 0.16, "methods'_agreement_beyond_0.05_eV": {"on_each_member's_sign": {"agree": 5, "disagree": 0, "too_close_to_tell": 1}, "on_each_pair's_order": {"agree": 12, "disagree": 1, "too_close_to_tell": 2}}}}, "voids": [{"cell": 1, "took_the_site_of_a_host_atom": "Ru", "solution_energy_eV": {"r²SCAN": -1.36, "PBEsol": -1.69, "RPBE": -1.32}, "barrier_eV": {"r²SCAN": 1.94, "PBEsol": 1.99, "RPBE": 1.84}, "top_over_the_element_eV": {"r²SCAN": 0.58, "PBEsol": 0.3, "RPBE": 0.52}, "end_over_start_eV": {"r²SCAN": 1.68, "PBEsol": 1.9, "RPBE": 1.64}, "log10_of_the_hop's_rate_per_s": {"100 °C": {"r²SCAN": -13.3, "PBEsol": -14.0, "RPBE": -11.9, "spread": 2.1}, "400 °C": {"r²SCAN": -1.4, "PBEsol": -1.8, "RPBE": -0.6, "spread": 1.2}}, "in_r²SCAN": {"start's_distance_from_the_void_Å": 1.9, "at_the_start": {"neighbours": {"Ru": {"count": 4, "shortest_Å": 2.49, "mean_Å": 2.66}, "Zr": {"count": 6, "shortest_Å": 2.82, "mean_Å": 2.91}}, "charge_e": -0.78, "volume_Å³": 18.8, "moment_μB": 0.0, "atoms_near": "Ru -0.15 -2.42 0.57; Ru 1.69 -0.84 1.88; Ru -2.15 0.80 -1.36; Ru -0.69 2.72 0.06; Zr 0.68 1.67 2.17; Zr 0.77 1.87 -2.02; Zr -2.61 0.12 1.21; Zr 2.81 0.60 -0.28; Zr 0.98 -1.99 -2.00; Zr -1.98 -1.98 -1.16; Zr -0.50 -1.29 3.20; Ru 2.69 -2.25 -0.09"}, "host_atoms_displaced_over_1_Å_at_the_start": {"Ru": 1}, "rise_in_the_cell's_pressure_on_insertion_GPa": 0.98, "estimated_change_at_a_relaxed_volume_eV": {"solution_energy": -0.03, "barrier": -0.03}, "at_the_top": {"neighbours": {"Ru": {"count": 5, "shortest_Å": 2.36, "mean_Å": 2.71}, "Zr": {"count": 4, "shortest_Å": 2.61, "mean_Å": 2.71}}, "charge_e": -0.56, "volume_Å³": 17.4, "moment_μB": 0.0, "atoms_near": "Ru 0.43 -2.20 0.73; Ru -0.24 -0.42 2.53; Zr 0.81 1.97 1.51; Ru 2.29 -0.34 1.22; Zr -1.82 1.87 -0.81; Zr -1.43 -1.93 -1.32; Zr 1.74 -1.09 -1.87; Ru -0.98 0.08 -2.83; Ru 2.45 1.61 -0.69; Ru -2.37 -1.75 1.25; Ru 0.74 1.87 -2.61"}, "moving_most_across_the_top": "the guest", "at_the_end": {"neighbours": {"Ru": {"count": 4, "shortest_Å": 2.36, "mean_Å": 2.45}, "Zr": {"count": 4, "shortest_Å": 2.6, "mean_Å": 2.68}}, "charge_e": -0.37, "volume_Å³": 14.7, "moment_μB": 0.0}, "jump_Å": 3.27, "neighbours_left_behind": 7, "other_atoms_that_moved_over_1_Å": ["Zr 1.2", "Zr 1.2"], "band": [[0.0, 0.0], [0.4, 0.25], [1.4, 1.07], [2.5, 1.87], [2.9, 1.76], [3.0, 1.3], [3.0, 0.99], [3.0, 1.04], [3.0, 1.1], [3.0, 1.6], [3.3, 1.59]], "band's_warnings": ["neb_end_point"], "other_bands'_tops_eV": ["2.07", "2.49 (unfinished)", "2.54 (unfinished)", "2.69 (unfinished)", "3.07 (unfinished)"], "moved_with_spin": false, "rise_in_the_cell's_pressure_from_start_to_top_GPa": 0.36}}, {"cell": 1, "doubts": ["Some of these results are doubtful; see the notes after them."], "solution_energy_eV": {"r²SCAN": -1.22, "PBEsol": -1.31, "RPBE": -1.18}, "barrier_eV": {"r²SCAN": 0.97, "PBEsol": 0.87, "RPBE": 0.88}, "top_over_the_element_eV": {"r²SCAN": -0.25, "PBEsol": -0.45, "RPBE": -0.3}, "end_over_start_eV": {"r²SCAN": -0.05, "PBEsol": -0.15, "RPBE": -0.02}, "log10_of_the_hop's_rate_per_s": {"100 °C": {"r²SCAN": -0.2, "PBEsol": 1.2, "RPBE": 1.1, "spread": 1.4}, "400 °C": {"r²SCAN": 5.9, "PBEsol": 6.7, "RPBE": 6.6, "spread": 0.8}}, "in_r²SCAN": {"start's_distance_from_the_void_Å": 1.1, "at_the_start": {"neighbours": {"Ru": {"count": 2, "shortest_Å": 2.36, "mean_Å": 2.37}, "Zr": {"count": 7, "shortest_Å": 2.64, "mean_Å": 2.89}}, "charge_e": -0.84, "volume_Å³": 18.9, "moment_μB": 0.0, "atoms_near": "Ru -0.19 -2.16 -0.92; Ru -0.26 1.48 1.84; Zr 2.26 1.33 0.29; Zr -1.68 -1.41 1.59; Zr 0.76 0.02 -2.71; Zr -2.30 0.07 -1.70; Zr -0.51 2.91 -0.52; Zr 2.23 -1.97 0.52; Zr 1.14 -0.37 3.00"}, "host_atoms_displaced_over_1_Å_at_the_start": {}, "rise_in_the_cell's_pressure_on_insertion_GPa": 1.41, "estimated_change_at_a_relaxed_volume_eV": {"solution_energy": -0.07, "barrier": 0.0}, "at_the_top": {"neighbours": {"Ru": {"count": 3, "shortest_Å": 2.34, "mean_Å": 2.54}, "Zr": {"count": 5, "shortest_Å": 2.56, "mean_Å": 2.78}}, "charge_e": -0.62, "volume_Å³": 17.7, "moment_μB": 0.0, "atoms_near": "Ru -0.66 -1.01 -2.01; Ru -0.46 2.05 1.24; Zr -2.51 0.08 0.50; Zr 2.23 -1.49 -0.24; Zr 2.00 1.83 -0.31; Zr 1.18 0.18 2.46; Ru -1.00 -1.13 2.41; Zr -1.14 -2.97 -0.28; Ru 1.11 -2.78 1.66; Zr 0.72 0.75 -3.39"}, "moving_most_across_the_top": "the guest", "at_the_end": {"neighbours": {"Ru": {"count": 5, "shortest_Å": 2.37, "mean_Å": 2.61}, "Zr": {"count": 6, "shortest_Å": 2.74, "mean_Å": 2.93}}, "charge_e": -0.28, "volume_Å³": 15.3, "moment_μB": 0.0}, "jump_Å": 3.45, "neighbours_left_behind": 5, "other_atoms_that_moved_over_1_Å": ["Ru 1.3"], "band": [[0.0, 0.0], [0.2, 0.12], [0.6, 0.16], [0.1, 0.27], [1.0, 0.88], [1.7, 0.77], [2.2, 0.3], [2.4, -0.39], [2.5, 0.12], [3.1, 0.24], [3.5, -0.04]], "band's_warnings": ["neb_end_point"], "other_bands'_tops_eV": ["0.95", "0.95", "0.95", "1.54", "1.60"], "moved_with_spin": false, "rise_in_the_cell's_pressure_from_start_to_top_GPa": 0.0}, "notes_on_the_results": {"doubts": ["Between its ends the band dips 0.3 eV below both, so the barrier isn't that of leaving the lowest state on the way."]}}, {"cell": 2, "solution_energy_eV": {"r²SCAN": -1.57, "PBEsol": -1.59, "RPBE": -1.43}, "barrier_eV": {"r²SCAN": 1.01, "PBEsol": 0.9, "RPBE": 0.86}, "top_over_the_element_eV": {"r²SCAN": -0.56, "PBEsol": -0.69, "RPBE": -0.57}, "end_over_start_eV": {"r²SCAN": -0.69, "PBEsol": -0.85, "RPBE": -0.77}, "log10_of_the_hop's_rate_per_s": {"100 °C": {"r²SCAN": -0.7, "PBEsol": 0.7, "RPBE": 1.2, "spread": 1.9}, "400 °C": {"r²SCAN": 5.6, "PBEsol": 6.4, "RPBE": 6.7, "spread": 1.1}}, "in_r²SCAN": {"start's_distance_from_the_void_Å": 0.9, "at_the_start": {"neighbours": {"Ru": {"count": 3, "shortest_Å": 2.36, "mean_Å": 2.48}, "Zr": {"count": 6, "shortest_Å": 2.66, "mean_Å": 2.89}}, "charge_e": -0.67, "volume_Å³": 17.4, "moment_μB": 0.0, "atoms_near": "Ru -1.06 2.02 -0.58; Ru 0.41 -1.05 2.23; Ru -2.20 -0.97 -0.95; Zr 0.71 -2.44 -0.78; Zr -2.11 0.64 1.60; Zr 2.65 -0.20 0.82; Zr 1.67 0.51 -2.33; Zr 0.46 2.14 2.16; Zr -1.65 -2.48 1.13; Ru -0.98 -0.29 -3.05; Zr 1.30 3.22 -0.66"}, "host_atoms_displaced_over_1_Å_at_the_start": {"Zr": 1}, "rise_in_the_cell's_pressure_on_insertion_GPa": 1.35, "estimated_change_at_a_relaxed_volume_eV": {"solution_energy": -0.06, "barrier": 0.0}, "at_the_top": {"neighbours": {"Ru": {"count": 2, "shortest_Å": 2.31, "mean_Å": 2.33}, "Zr": {"count": 5, "shortest_Å": 2.65, "mean_Å": 2.76}}, "charge_e": -0.58, "volume_Å³": 17.6, "moment_μB": 0.0, "atoms_near": "Ru -2.20 -0.12 -0.67; Ru 1.80 1.05 1.09; Zr 0.54 -0.84 -2.46; Zr 1.56 -1.77 1.27; Zr -1.26 2.43 -0.19; Zr -0.68 0.72 2.57; Zr -0.79 -2.85 -0.36; Ru 0.50 2.46 -2.30; Ru 3.00 -1.23 -1.08; Zr -2.94 -1.11 1.66"}, "moving_most_across_the_top": "the guest", "at_the_end": {"neighbours": {"Ru": {"count": 3, "shortest_Å": 2.35, "mean_Å": 2.45}, "Zr": {"count": 6, "shortest_Å": 2.68, "mean_Å": 2.83}}, "charge_e": -0.55, "volume_Å³": 16.4, "moment_μB": 0.0}, "jump_Å": 3.0, "neighbours_left_behind": 5, "other_atoms_that_moved_over_1_Å": ["Zr 2.1", "Ru 1.8"], "band": [[0.0, 0.0], [0.1, 0.12], [0.2, 0.51], [0.4, 0.83], [0.9, 0.58], [1.1, 0.6], [1.3, 0.62], [1.9, 0.99], [2.8, 0.24], [3.1, -0.37], [3.0, -0.74]], "other_bands'_tops_eV": ["0.99", "1.21 (unfinished)", "1.64 (unfinished)", "1.70 (unfinished)"], "moved_with_spin": false, "rise_in_the_cell's_pressure_from_start_to_top_GPa": -0.03}}, {"cell": 2, "took_the_site_of_a_host_atom": "Ru", "solution_energy_eV": {"r²SCAN": -0.55, "PBEsol": -0.63, "RPBE": -0.55}, "barrier_eV": {"r²SCAN": 0.56, "PBEsol": 0.36, "RPBE": 0.45}, "top_over_the_element_eV": {"r²SCAN": 0.01, "PBEsol": -0.27, "RPBE": -0.1}, "end_over_start_eV": {"r²SCAN": 0.16, "PBEsol": 0.1, "RPBE": 0.14}, "log10_of_the_hop's_rate_per_s": {"100 °C": {"r²SCAN": 5.3, "PBEsol": 8.0, "RPBE": 6.8, "spread": 2.7}, "400 °C": {"r²SCAN": 8.9, "PBEsol": 10.5, "RPBE": 9.8, "spread": 1.6}}, "in_r²SCAN": {"start's_distance_from_the_void_Å": 2.2, "at_the_start": {"neighbours": {"Ru": {"count": 1, "shortest_Å": 2.37, "mean_Å": 2.37}, "Zr": {"count": 7, "shortest_Å": 2.7, "mean_Å": 2.77}}, "charge_e": -1.42, "volume_Å³": 21.3, "moment_μB": 0.0, "atoms_near": "Ru -0.53 0.87 2.14; Zr 2.58 0.17 0.78; Zr -2.16 -1.70 0.03; Zr -0.69 2.64 -0.35; Zr -1.26 0.16 -2.46; Zr 1.06 -2.41 -0.85; Zr 0.30 -1.73 2.21; Zr 1.68 0.58 -2.19"}, "host_atoms_displaced_over_1_Å_at_the_start": {"Ru": 1}, "rise_in_the_cell's_pressure_on_insertion_GPa": 1.52, "estimated_change_at_a_relaxed_volume_eV": {"solution_energy": -0.08, "barrier": 0.01}, "at_the_top": {"neighbours": {"Ru": {"count": 1, "shortest_Å": 2.36, "mean_Å": 2.36}, "Zr": {"count": 7, "shortest_Å": 2.72, "mean_Å": 2.93}}, "charge_e": -1.01, "volume_Å³": 21.0, "moment_μB": 0.0, "atoms_near": "Ru -2.29 -0.39 0.44; Zr 2.19 -1.59 0.27; Zr -0.73 1.68 2.08; Zr 0.73 -0.36 -2.68; Zr 0.90 2.38 -1.35; Ru 1.86 1.04 2.14; Zr -0.88 -2.35 1.68; Zr -2.06 2.04 -0.97; Zr -0.36 -2.96 -1.37; Ru 1.17 -1.32 2.88"}, "moving_most_across_the_top": "the guest", "at_the_end": {"neighbours": {"Ru": {"count": 3, "shortest_Å": 2.47, "mean_Å": 2.53}, "Zr": {"count": 6, "shortest_Å": 2.67, "mean_Å": 2.84}}, "charge_e": -0.88, "volume_Å³": 18.4, "moment_μB": 0.0}, "jump_Å": 2.58, "neighbours_left_behind": 4, "other_atoms_that_moved_over_1_Å": ["Ru 1.6", "Zr 1.3"], "band": [[0.0, 0.0], [0.2, 0.14], [0.4, 0.35], [0.7, 0.08], [0.9, 0.16], [0.9, 0.27], [1.1, 0.29], [1.6, 0.47], [2.1, 0.31], [2.4, 0.15], [2.6, 0.04]], "other_bands'_tops_eV": ["0.62", "0.86", "0.93", "0.80 (unfinished)", "0.93 (unfinished)"], "moved_with_spin": false, "rise_in_the_cell's_pressure_from_start_to_top_GPa": -0.09}}, {"cell": 3, "solution_energy_eV": {"r²SCAN": -1.76, "PBEsol": -1.87, "RPBE": -1.63}, "barrier_eV": {"r²SCAN": 1.66, "PBEsol": 1.45, "RPBE": 1.47}, "top_over_the_element_eV": {"r²SCAN": -0.1, "PBEsol": -0.42, "RPBE": -0.15}, "end_over_start_eV": {"r²SCAN": 1.13, "PBEsol": 1.1, "RPBE": 1.11}, "log10_of_the_hop's_rate_per_s": {"100 °C": {"r²SCAN": -9.6, "PBEsol": -6.7, "RPBE": -7.0, "spread": 2.9}, "400 °C": {"r²SCAN": 0.7, "PBEsol": 2.3, "RPBE": 2.1, "spread": 1.6}}, "in_r²SCAN": {"start's_distance_from_the_void_Å": 0.8, "at_the_start": {"neighbours": {"Ru": {"count": 4, "shortest_Å": 2.45, "mean_Å": 2.53}, "Zr": {"count": 6, "shortest_Å": 2.72, "mean_Å": 2.82}}, "charge_e": -0.62, "volume_Å³": 16.1, "moment_μB": 0.0, "atoms_near": "Ru -2.18 0.10 -1.09; Ru 0.70 1.17 2.06; Ru 2.09 -1.32 0.54; Ru 1.75 -0.52 -1.96; Zr -0.66 -2.51 -0.82; Zr 2.10 1.69 -0.37; Zr 0.23 -1.51 2.39; Zr -0.34 1.19 -2.60; Zr -1.09 2.64 0.38; Zr -2.50 -0.41 1.42"}, "host_atoms_displaced_over_1_Å_at_the_start": {"Ru": 2, "Zr": 1}, "rise_in_the_cell's_pressure_on_insertion_GPa": 0.75, "estimated_change_at_a_relaxed_volume_eV": {"solution_energy": -0.02, "barrier": -0.01}, "at_the_top": {"neighbours": {"Ru": {"count": 3, "shortest_Å": 2.37, "mean_Å": 2.62}, "Zr": {"count": 6, "shortest_Å": 2.67, "mean_Å": 2.8}}, "charge_e": -0.75, "volume_Å³": 18.0, "moment_μB": 0.0, "atoms_near": "Ru -1.44 -1.81 -0.52; Ru -0.71 2.03 -1.40; Zr 0.28 2.38 1.18; Zr 1.46 0.63 -2.26; Zr -1.30 -1.24 2.15; Zr -2.66 0.89 0.16; Zr 1.14 -2.55 -0.45; Ru 1.22 0.30 2.62; Zr 2.90 0.17 0.50; Ru -1.99 -0.10 -2.52; Ru 1.91 2.92 -0.73"}, "moving_most_across_the_top": "the guest", "at_the_end": {"neighbours": {"Ru": {"count": 3, "shortest_Å": 2.34, "mean_Å": 2.42}, "Zr": {"count": 5, "shortest_Å": 2.62, "mean_Å": 2.78}}, "charge_e": -0.65, "volume_Å³": 17.6, "moment_μB": 0.0}, "jump_Å": 2.46, "neighbours_left_behind": 5, "other_atoms_that_moved_over_1_Å": ["Ru 1.8", "Ru 1.5", "Ru 1.4", "Zr 1.3", "Ru 1.2", "Ru 1.1", "Ru 1.0"], "band": [[0.0, 0.0], [0.1, 0.57], [0.2, 0.83], [0.9, 1.59], [1.5, 1.65], [1.7, 1.49], [1.7, 1.68], [1.7, 1.76], [2.2, 1.3], [2.3, 1.62], [2.5, 1.32]], "band's_warnings": ["neb_end_point"], "other_bands'_tops_eV": ["1.88", "1.91 (unfinished)", "2.01 (unfinished)", "2.31 (unfinished)", "2.44 (unfinished)"], "moved_with_spin": false, "rise_in_the_cell's_pressure_from_start_to_top_GPa": 0.12}}, {"cell": 3, "solution_energy_eV": {"r²SCAN": -1.01, "PBEsol": -1.18, "RPBE": -0.95}, "barrier_eV": {"r²SCAN": 0.82, "PBEsol": 0.66, "RPBE": 0.76}, "top_over_the_element_eV": {"r²SCAN": -0.19, "PBEsol": -0.51, "RPBE": -0.19}, "end_over_start_eV": {"r²SCAN": 0.58, "PBEsol": 0.36, "RPBE": 0.5}, "log10_of_the_hop's_rate_per_s": {"100 °C": {"r²SCAN": 1.8, "PBEsol": 3.9, "RPBE": 2.6, "spread": 2.1}, "400 °C": {"r²SCAN": 7.0, "PBEsol": 8.2, "RPBE": 7.4, "spread": 1.2}}, "in_r²SCAN": {"start's_distance_from_the_void_Å": 0.9, "at_the_start": {"neighbours": {"Ru": {"count": 3, "shortest_Å": 2.34, "mean_Å": 2.46}, "Zr": {"count": 6, "shortest_Å": 2.65, "mean_Å": 2.83}}, "charge_e": -0.64, "volume_Å³": 17.6, "moment_μB": 0.0, "atoms_near": "Ru -0.14 -2.33 -0.01; Ru -1.85 -0.51 -1.33; Zr 0.46 1.62 2.05; Zr -0.55 2.27 -1.29; Ru -2.11 1.52 0.77; Zr 1.91 -1.47 1.59; Zr 2.58 1.08 -0.70; Zr -1.84 -1.17 1.91; Zr 0.40 -0.47 -2.93"}, "host_atoms_displaced_over_1_Å_at_the_start": {}, "rise_in_the_cell's_pressure_on_insertion_GPa": 1.03, "estimated_change_at_a_relaxed_volume_eV": {"solution_energy": -0.04, "barrier": 0.02}, "at_the_top": {"neighbours": {"Ru": {"count": 3, "shortest_Å": 2.38, "mean_Å": 2.55}, "Zr": {"count": 4, "shortest_Å": 2.66, "mean_Å": 2.74}}, "charge_e": -0.45, "volume_Å³": 17.2, "moment_μB": 0.0, "atoms_near": "Ru -1.35 0.99 1.69; Ru -0.36 -2.11 -1.39; Zr 0.48 2.61 -0.16; Zr -2.27 -1.37 0.50; Ru 2.56 0.85 -0.36; Zr 1.89 -1.99 0.05; Zr 1.46 0.21 -2.47; Ru -2.32 1.88 -0.68; Ru -1.93 -0.45 -2.61; Zr -0.25 -1.57 3.03; Zr 2.31 0.51 2.51; Ru -0.20 -3.33 1.11"}, "moving_most_across_the_top": "the guest", "at_the_end": {"neighbours": {"Ru": {"count": 4, "shortest_Å": 2.44, "mean_Å": 2.64}, "Zr": {"count": 6, "shortest_Å": 2.73, "mean_Å": 2.87}}, "charge_e": -0.53, "volume_Å³": 17.2, "moment_μB": 0.0}, "jump_Å": 2.24, "neighbours_left_behind": 4, "other_atoms_that_moved_over_1_Å": ["Zr 1.4", "Ru 1.2", "Zr 1.1", "Zr 1.1", "Ru 1.0"], "band": [[0.0, 0.0], [0.0, 0.02], [0.1, 0.1], [0.4, 0.17], [0.7, 0.16], [0.7, 0.25], [0.9, 0.69], [1.5], [2.1, 0.81], [2.2, 0.75]], "other_bands'_tops_eV": ["0.50 (to no well)", "0.50 (to no well)", "1.19 (unfinished)", "1.21 (unfinished)"], "moved_with_spin": false, "rise_in_the_cell's_pressure_from_start_to_top_GPa": -0.3}}], "run_times": ["a search for paths on the learned potential PET-MAD-S 1.6 (101 atoms): 2,865 s on 16 vCPUs (Intel Xeon).", "r²SCAN relaxations and elastic bands in our DFT code, for a guest in a void, 12 runs (101 atoms): 65 to 158 s each on one H100.", "searches for saddles and their ends with a learned potential, and not DFT, 6 runs (101 atoms): 138 to 208 s each on one shared H100.", "searches for lower electronic states, and single points in r²SCAN, PBEsol and RPBE, in our DFT code, 7 runs (100 to 101 atoms): 48 to 127 s each on one H100.", "r²SCAN relaxation of an element's crystal in our DFT code (2 atoms): 6 s on 8 vCPUs (AMD EPYC).", "PBEsol relaxation of an element's crystal in our DFT code (2 atoms): 5 s on 8 vCPUs (AMD EPYC).", "RPBE relaxation of an element's crystal in our DFT code (2 atoms): 6 s on 8 vCPUs (AMD EPYC).", "searches for lower electronic states, and single points in r²SCAN, PBEsol and RPBE, in our DFT code, 2 runs (100 atoms): 42 to 43 s each on one H200."]}